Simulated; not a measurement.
{"step": "CH3NCH2* → CH3NCH* + H*", "face": "Rh(111)", "about": "Part of a network of reactions for the thermal atomic layer deposition of Rh on itself. The slab was cut from the crystal at rev-vdW-DF2's lattice (a = 3.811 Å), and is 6.6 Å thick, with its lowest 50% of atoms held. In rev-vdW-DF2's tests of this slab with Cl, CO and an adatom, a finer k-mesh than the energies' moved an energy of adsorption by up to 0.01 eV (0.6%), a wider cell (where the site was the same) by 0.04 eV (2.1%), and more held layers by 0.06 eV (3.0%), where the percentages are of those energies' mean size. The clean slab has no moment in rev-vdW-DF2, but r²SCAN+rVV10 has a magnetic state that is 3 meV an atom lower, which isn't used.", "method": "Plane-wave PAW DFT in our DFT code. rev-vdW-DF2 made the structures and vibrations, from starts that learned potentials proposed, and r²SCAN+rVV10, optB88-vdW and RPBE are single points on those structures. optB88-vdW is close kin to rev-vdW-DF2, so their agreement shows little, and RPBE has no dispersion, so it binds large fragments too weakly. A star marks what is adsorbed. Each fragment is alone in its cell on a clean face, where a film that grows is crowded and rough. Energies are electronic, with no zero-point energy unless they say so. The slab is Rh64, with its lowest 32 atoms held, in a cell of 1.01 nm² by 22.5 Å, with a dipole correction. Its k-mesh is 2×2 shifted for structures and 3×3 shifted for energies, which are extrapolated from a Gaussian smearing of 0.2 eV. Each energy had a search for lower electronic states. rev-vdW-DF2's also tested for a magnet, and the other methods have spin only where it found one. Wavenumbers are with the slab held still, so by the reduced mass the stretch of a bond to one of its atoms is too low, by up to about half where that atom is much the lighter. Reactants and products are each at their lowest found, and apart, from runs that aren't among those timed here. Free molecules and solids were relaxed in rev-vdW-DF2 too, in cells and meshes of their own, and each method has one cutoff for them and the slab. Atoms count as bonded within 1.22 times the sum of their covalent radii plus 0.1 Å, and hollows of different stacking aren't told apart.", "search": "The learned potential PET-MAD began 18 scans and 40 guesses with the bonds half made, and refined the lowest, which it also tried at 24 other places. Another learned potential climbed from 32 copies of the lowest tops. DFT tried 2 of the lowest paths, and a lower one may exist. Moves between sites and conformers are taken to be faster than the step. One calculator jumped between all these structures, which is the likely cause of any warning on its trajectory's energy.", "known_errors": ["Against 15 barriers of small molecules on Ru, Rh, Ir and NiAl, derived from measurements (three are those of functionals that match molecular beams, one of them RPBE), the mean absolute error was 0.41 eV (46% of the mean size) in rev-vdW-DF2, 0.50 (55%) in r²SCAN+rVV10, 0.35 (39%) in optB88-vdW and 0.16 (18%) in RPBE. On average rev-vdW-DF2 put the 7 from the gas 0.56 eV (77%) too low, the 5 splittings on the surface 0.29 eV (31%) too low and the 3 recombinations 0.28 eV (22%) too high. In rev-vdW-DF2, 29 differences between them of over 0.2 eV (0.87 on average) were 58% off, and 86% had the right sign. So rev-vdW-DF2 missed our pass mark (0.2 eV and 25%, with differences under 50% off and 85% right in sign). RPBE met it. Trends between faces are barely tested. No measured case had a halogen, a precursor or a large ligand, or was on Mo or a silicide.", "A random 162 steps were searched again on PET-MAD alone, about three times as hard and from another seed. In rev-vdW-DF2 its top was over 0.1 eV lower (about 14% of a typical barrier) in 24, and that much higher in 11. Only 10 of the lower ones were converged saddles that lead to the products, and those were at most 0.5 eV lower.", "As a test of the program alone, VASP made r²SCAN+rVV10 single points on the same structures for 1099 steps of smaller fragments without spin. Its barriers differed from our DFT code's by a mean 0.004 eV (0.6% of their mean size), and by at most 0.03."], "outcome": "The top is a saddle that was converged on DFT's forces, with a negative curvature along its mode. DFT relaxations from its two sides gave the structures before and after it. Those could stop at 0.05 eV/Å, so either may be a shelf and no true minimum.", "top_above_the_reactants_eV": {"rev-vdW-DF2": 0.41, "r²SCAN+rVV10": 0.36, "optB88-vdW": 0.51, "RPBE": 0.46, "range": "0.15 eV, 34% of their mean size (0.15 eV without RPBE)"}, "top_above_the_free_molecule_eV": {"rev-vdW-DF2": -1.36, "r²SCAN+rVV10": -1.68, "optB88-vdW": -1.22, "RPBE": -0.19, "range": "1.49 eV, 134% of their mean size (0.46 eV without RPBE)", "signs": "agree"}, "reaction_energy_eV": {"rev-vdW-DF2": -0.28, "r²SCAN+rVV10": -0.37, "optB88-vdW": -0.18, "RPBE": -0.23, "range": "0.19 eV, 72% of their mean size (0.19 eV without RPBE)", "signs": "agree"}, "rates": {"about": "By transition-state theory, at kT/h over the highest in free energy of the top and the two sides, with no tunnelling, diffusion or count of equivalent paths. Where two fragments meet, a constant is per site, and is to be multiplied by both coverages. The adsorbate's atoms vibrate harmonically on a rigid slab, with imaginary modes and those under 50 cm⁻¹ raised to that, which understates the entropy of what is loosely bound.", "°C": [200, 300, 400], "forward": {"rev-vdW-DF2_zero_point_change_to_the_top_eV": -0.13, "rev-vdW-DF2_prefactor_over_the_top_at_300_°C_per_s": "1.3e+13", "log10_rate_constant_per_s": {"rev-vdW-DF2": [10.1, 10.7, 11.1], "r²SCAN+rVV10": [10.7, 11.2, 11.5], "optB88-vdW": [9.0, 9.8, 10.4], "RPBE": [9.6, 10.2, 10.7], "range": [1.7, 1.4, 1.1], "range_without_RPBE": [1.7, 1.4, 1.1]}}, "backward": {"rev-vdW-DF2_zero_point_change_to_the_top_eV": 0.0, "rev-vdW-DF2_prefactor_over_the_top_at_300_°C_per_s": "7.9e+12", "log10_rate_constant_per_s": {"rev-vdW-DF2": [5.6, 6.9, 7.8], "r²SCAN+rVV10": [5.1, 6.5, 7.5], "optB88-vdW": [5.5, 6.8, 7.7], "RPBE": [5.5, 6.8, 7.7], "range": [0.5, 0.4, 0.3], "range_without_RPBE": [0.5, 0.4, 0.3]}}, "from_the_gas": {"about": "Of an ideal gas that is trapped at every collision, and then either leaves or takes this step, on 15 sites a nm².", "collisions_per_site_and_s_at_10_Pa": [12000.0, 11000.0, 10000.0], "log10_chance_per_collision": {"rev-vdW-DF2": [0.0, 0.0, 0.0], "r²SCAN+rVV10": [0.0, 0.0, 0.0], "optB88-vdW": [0.0, 0.0, 0.0], "RPBE": [-2.1, -2.5, -2.7], "range": [2.1, 2.5, 2.7], "range_without_RPBE": [0.0, 0.0, 0.0]}}}, "in_rev-vdW-DF2": {"apart": {"CH3NCH2*": "C to 1 Rh; N to 2 Rh", "CH3NCH*": "C to 2 Rh; N to 2 Rh", "H*": "H to 3 Rh"}, "along_the_path": {"before": {"eV_against_the_top_on_the_structures_mesh": -0.07, "parting_C1–H2_Å": 1.18, "bonded": "C to 2 Rh; H to 1 Rh; N to 2 Rh"}, "top": {"eV_against_the_top_on_the_structures_mesh": 0.0, "parting_C1–H2_Å": 1.45, "bonded": "C to 2 Rh; H to 1 Rh; N to 2 Rh"}, "after": {"eV_against_the_top_on_the_structures_mesh": -0.65, "parting_C1–H2_Å": 2.8, "bonded": "C to 2 Rh; H to 3 Rh; N to 2 Rh"}}, "at_the_top": {"bonds_to_the_slab_Å": {"C1–Rh(s)": [2.04, 2.17], "H2–Rh(s)": [1.65], "N4–Rh(s)": [2.06, 2.15]}, "own_bonds_Å": {"C1–H3": 1.1, "C1–N4": 1.37, "N4–C5": 1.47, "C5–H6": 1.1, "C5–H7": 1.1, "C5–H8": 1.1}, "bader_charge_e": -0.24, "bader_charges_e": {"C1": 0.24, "H2": 0.02, "H3": 0.07, "N4": -1.0, "C5": 0.32, "H6": 0.04, "H7": 0.04, "H8": 0.03}, "work_function_eV": {"clean": 5.43, "with_it": 4.51}, "d_band_centre_of_the_bonded_atoms_when_clean_eV": -1.77, "largest_move_of_a_slab_atom_Å": 0.13, "wavenumbers_cm-1": "695i 117 156 172 251 268 331 407 594 656 895 959 1073 1086 1214 1254 1386 1411 1423 1807 2915 2985 2991 3000", "structure_Å": "C1 0.00 0.00 1.71; H2 1.44 0.18 1.73; H3 -0.13 -0.67 2.57; N4 -0.71 1.17 1.71; C5 -1.45 1.60 2.90; H6 -0.77 2.14 3.57; H7 -2.26 2.28 2.59; H8 -1.88 0.73 3.42; Rh(s) -1.49 -0.07 0.13; Rh(s) 1.26 -0.10 0.11; Rh(s) -0.14 2.29 0.07"}}, "notes": ["No barrier was sought between the gas and its adsorbed state."], "run_times": ["a search for a fragment's poses with the learned potential PET-MAD (72 atoms): 455 s on 16 vCPUs (AMD EPYC).", "a search for a step's saddles with the learned potential PET-MAD (72 atoms): 528 s on 16 vCPUs (AMD EPYC).", "rev-vdW-DF2 search for a saddle and its ends in our DFT code, with the learned potential PET-MAD choosing the steps (72 atoms): 740 s on 16 vCPUs (AMD EPYC).", "rev-vdW-DF2 relaxation of a slab in our DFT code (64 atoms): 27 s on 16 vCPUs (AMD EPYC).", "rev-vdW-DF2 single point on a slab in our DFT code, with a search for lower electronic states, 3 runs (64 to 72 atoms): 21 to 356 s each on 16 vCPUs (AMD EPYC).", "r²SCAN+rVV10 single point on a slab in our DFT code, with a search for lower electronic states, 2 runs (64 to 72 atoms): 103 to 217 s each on 16 vCPUs (AMD EPYC).", "optB88-vdW single point on a slab in our DFT code, with a search for lower electronic states, 2 runs (64 to 72 atoms): 43 to 71 s each on 16 vCPUs (AMD EPYC).", "RPBE single point on a slab in our DFT code, with a search for lower electronic states, 2 runs (64 to 72 atoms): 26 to 56 s each on 16 vCPUs (AMD EPYC).", "searches for saddles and their ends with a learned potential, and not DFT (72 atoms): 15 s on one shared H100.", "rev-vdW-DF2 force constants of an adsorbate by finite differences in our DFT code, 2 runs (72 atoms): 348 to 505 s each on 16 vCPUs (AMD EPYC)."]}